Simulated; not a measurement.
{"material": "amorphous Sc₀.₇Ga₀.₃O₁.₅ on 4H-SiC", "family": "amorphous insulators on GaN and silicon carbide", "design": {"channel": "4H-SiC", "host": "Sc", "guest": "Ga", "share": 0.3, "nitrogen": 0}, "what": "one periodic stack of amorphous Sc₀.₇Ga₀.₃O₁.₅ and 4H-SiC(0001), with two interfaces", "formula": "Ga12Sc28C120H24O72Si120", "method": "Quenched from the melt with the learned potential PET-MAD, and partly relaxed in r²SCAN with the channel's inner planes held. The barriers use this stack's line-up, HSE06 edges for the channel, and dielectric-dependent PBE0 edges for the vibrating glass. The channel is two mirrored halves, whose backs are capped with hydrogen and face each other across a gap.", "check_against_measurements": {"summary": "Barriers for holes were compared with 18 photoemission values from three groups, mostly of simple oxides on GaN. A change of insulator within one group's values was 0.63 eV off, against 1.03 eV for predicting no change, but among the metal oxides alone it was hardly better than predicting no change. Barriers for electrons failed the same check (1.6 eV off, no better than no change), and oxynitrides, the interface's own dipole and the other properties are unchecked.", "properties": {"barrier for holes": {"bar": "missed, with an error in a change of 0.63 eV, where 0.5 was allowed and predicting no change gives 1.03", "least_change_taken_as_resolved": "0.65 eV"}}, "failed": {"barrier for electrons": "an error in a change of 1.63 eV, against a bar of 0.50 and 1.60 for predicting no change"}}, "known_limit": "Against 12 measured cases on GaN and SiC, ten of this method's conduction edges were within about 0.8 eV, as often high as low. MgO's was about 3 eV too low, and that of an oxide of Al and Ti 1.5 eV too high. So a change in the barrier for electrons between insulators was no better than predicting none.", "caveats": ["By our own rule, a cell is partly crystallised if its cations' strongest Bragg peak is over half a perfect crystal's. Glassy ones have 0.15 to 0.4 of it, and some lie between.", "The hybrid's gaps of these glasses can miss those of real films by about 2 eV either way. Silica's is 9.9 eV against a measured 8.9 (Afanas'ev and Stesmans, 2000), and MgO's barriers on GaN are 2.3 eV for holes and 0.1 for electrons, against a measured 1.2 and 2.8 (Supardan and colleagues, 2019)."], "quench_ps": 13.8, "partly_crystallised": false, "strongest_bragg_peak_of_the_cations": 0.214, "barriers_ev": {"electrons": 0.699, "holes": 1.871}, "r2scan_gap_at_one_k_point_ev": 3.014, "largest_force_left_ev_angstrom": 0.224, "structure_from_learned_potential": {"lattice_angstrom": [[9.228, 5.328, 0.0], [-9.228, 5.328, 0.0], [0.0, 0.0, 43.279]], "sites_fractional": [["Si", 0.9999, 0.5, 0.633], ["Si", 0.1672, 0.8376, 0.632], ["Si", 0.9964, 0.0019, 0.6333], ["Si", 0.1666, 0.3355, 0.6344], ["Si", 0.334, 0.6687, 0.6342], ["Si", 0.3305, 0.1667, 0.6333], ["Si", 0.5038, 0.5052, 0.6354], ["Si", 0.6662, 0.8381, 0.6333], ["Si", 0.4995, 0.0023, 0.6326], ["Si", 0.6683, 0.3389, 0.635], ["Si", 0.8421, 0.6714, 0.6313], ["Si", 0.8321, 0.1705, 0.6338], ["C", 0.167, 0.6686, 0.6192], ["C", 0.3345, 0.0032, 0.6182], ["C", 0.1654, 0.169, 0.6193], ["C", 0.3346, 0.5018, 0.6201], ["C", 0.4984, 0.8348, 0.6188], ["C", 0.4996, 0.3359, 0.6204], ["C", 0.6696, 0.6705, 0.6196], ["C", 0.832, 0.0036, 0.6187], ["C", 0.6658, 0.1701, 0.6194], ["C", 0.834, 0.4998, 0.6181], ["C", 0.0035, 0.8404, 0.6176], ["C", 0.0008, 0.3341, 0.619], ["Si", 0.1667, 0.6668, 0.5752], ["Si", 0.3336, 0.0007, 0.5748], ["Si", 0.1663, 0.1672, 0.5754], ["Si", 0.3335, 0.5001, 0.5757], ["Si", 0.4995, 0.8334, 0.5751], ["Si", 0.5001, 0.334, 0.5759], ["Si", 0.6668, 0.6671, 0.5755], ["Si", 0.833, 0.0006, 0.5751], ["Si", 0.6666, 0.1675, 0.5754], ["Si", 0.8331, 0.4992, 0.5749], ["Si", 0.0006, 0.8348, 0.5745], ["Si", 0.0002, 0.3332, 0.5752], ["C", 0.1667, 0.5, 0.5606], ["C", 0.3333, 0.8333, 0.5606], ["C", 0.1667, 1.0, 0.5606], ["C", 0.3333, 0.3333, 0.5606], ["C", 0.5, 0.6667, 0.5606], ["C", 0.5, 0.1667, 0.5606], ["C", 0.6667, 0.5, 0.5606], ["C", 0.8333, 0.8333, 0.5606], ["C", 0.6667, 1.0, 0.5606], ["C", 0.8333, 0.3333, 0.5606], ["C", 0.0, 0.6667, 0.5606], ["C", 0.0, 0.1667, 0.5606], ["Si", 0.1667, 0.5, 0.5168], ["Si", 0.3333, 0.8333, 0.5168], ["Si", 0.1667, 1.0, 0.5168], ["Si", 0.3333, 0.3333, 0.5168], ["Si", 0.5, 0.6667, 0.5168], ["Si", 0.5, 0.1667, 0.5168], ["Si", 0.6667, 0.5, 0.5168], ["Si", 0.8333, 0.8333, 0.5168], ["Si", 0.6667, 1.0, 0.5168], ["Si", 0.8333, 0.3333, 0.5168], ["Si", 0.0, 0.6667, 0.5168], ["Si", 0.0, 0.1667, 0.5168], ["C", 0.1667, 0.6667, 0.5023], ["C", 0.3333, 0.0, 0.5023], ["C", 0.1667, 0.1667, 0.5023], ["C", 0.3333, 0.5, 0.5023], ["C", 0.5, 0.8333, 0.5023], ["C", 0.5, 0.3333, 0.5023], ["C", 0.6667, 0.6667, 0.5023], ["C", 0.8333, 0.0, 0.5023], ["C", 0.6667, 0.1667, 0.5023], ["C", 0.8333, 0.5, 0.5023], ["C", 0.0, 0.8333, 0.5023], ["C", 0.0, 0.3333, 0.5023], ["Si", 0.1667, 0.6667, 0.4587], ["Si", 0.3333, 0.0, 0.4587], ["Si", 0.1667, 0.1667, 0.4587], ["Si", 0.3333, 0.5, 0.4587], ["Si", 0.5, 0.8333, 0.4587], ["Si", 0.5, 0.3333, 0.4587], ["Si", 0.6667, 0.6667, 0.4587], ["Si", 0.8333, 0.0, 0.4587], ["Si", 0.6667, 0.1667, 0.4587], ["Si", 0.8333, 0.5, 0.4587], ["Si", 0.0, 0.8333, 0.4587], ["Si", 0.0, 0.3333, 0.4587], ["C", 1.0, 0.5, 0.4443], ["C", 0.1667, 0.8333, 0.4443], ["C", 0.0, 0.0, 0.4443], ["C", 0.1667, 0.3333, 0.4443], ["C", 0.3333, 0.6667, 0.4443], ["C", 0.3333, 0.1667, 0.4443], ["C", 0.5, 0.5, 0.4443], ["C", 0.6667, 0.8333, 0.4443], ["C", 0.5, 1.0, 0.4443], ["C", 0.6667, 0.3333, 0.4443], ["C", 0.8333, 0.6667, 0.4443], ["C", 0.8333, 0.1667, 0.4443], ["Si", 1.0, 0.5, 0.4005], ["Si", 0.1667, 0.8333, 0.4005], ["Si", 0.0, 0.0, 0.4005], ["Si", 0.1667, 0.3333, 0.4005], ["Si", 0.3333, 0.6667, 0.4005], ["Si", 0.3333, 0.1667, 0.4005], ["Si", 0.5, 0.5, 0.4005], ["Si", 0.6667, 0.8333, 0.4005], ["Si", 0.5, 1.0, 0.4005], ["Si", 0.6667, 0.3333, 0.4005], ["Si", 0.8333, 0.6667, 0.4005], ["Si", 0.8333, 0.1667, 0.4005], ["C", 0.1667, 0.6667, 0.3859], ["C", 0.3333, 0.0, 0.3859], ["C", 0.1667, 0.1667, 0.3859], ["C", 0.3333, 0.5, 0.3859], ["C", 0.5, 0.8333, 0.3859], ["C", 0.5, 0.3333, 0.3859], ["C", 0.6667, 0.6667, 0.3859], ["C", 0.8333, 0.0, 0.3859], ["C", 0.6667, 0.1667, 0.3859], ["C", 0.8333, 0.5, 0.3859], ["C", 0.0, 0.8333, 0.3859], ["C", 0.0, 0.3333, 0.3859], ["H", 0.1667, 0.6667, 0.3612], ["H", 0.3333, 0.0, 0.3612], ["H", 0.1667, 0.1667, 0.3612], ["H", 0.3333, 0.5, 0.3612], ["H", 0.5, 0.8333, 0.3612], ["H", 0.5, 0.3333, 0.3612], ["H", 0.6667, 0.6667, 0.3612], ["H", 0.8333, 0.0, 0.3612], ["H", 0.6667, 0.1667, 0.3612], ["H", 0.8333, 0.5, 0.3612], ["H", 0.0, 0.8333, 0.3612], ["H", 0.0, 0.3333, 0.3612], ["Si", 0.9994, 0.5015, 0.9986], ["Si", 0.1659, 0.8315, 0.0005], ["Si", 0.9962, 0.9982, 0.9996], ["Si", 0.1639, 0.3298, 0.9988], ["Si", 0.329, 0.6622, 0.9991], ["Si", 0.3307, 0.1647, 0.0008], ["Si", 0.4979, 0.4994, 0.0015], ["Si", 0.6613, 0.828, 0.0002], ["Si", 0.4974, 0.9987, 0.9996], ["Si", 0.6662, 0.3309, 0.9999], ["Si", 0.8299, 0.6657, 0.0005], ["Si", 0.8289, 0.1638, 0.9991], ["C", 0.1649, 0.6653, 0.0147], ["C", 0.3315, 0.9984, 0.0145], ["C", 0.1635, 0.1642, 0.0144], ["C", 0.3298, 0.4965, 0.0146], ["C", 0.4964, 0.8311, 0.0137], ["C", 0.499, 0.3318, 0.0144], ["C", 0.6643, 0.6652, 0.0152], ["C", 0.8293, 0.9974, 0.0139], ["C", 0.6645, 0.1644, 0.0144], ["C", 0.8318, 0.4986, 0.0141], ["C", 0.9989, 0.8328, 0.0143], ["C", 0.9972, 0.3321, 0.0128], ["Si", 0.1662, 0.6662, 0.058], ["Si", 0.333, 0.9995, 0.0583], ["Si", 0.166, 0.1664, 0.0581], ["Si", 0.3323, 0.4993, 0.0581], ["Si", 0.4992, 0.833, 0.0578], ["Si", 0.5, 0.3331, 0.0582], ["Si", 0.6664, 0.6666, 0.0586], ["Si", 0.8326, 0.9997, 0.0579], ["Si", 0.6666, 0.1663, 0.0581], ["Si", 0.8333, 0.4997, 0.0579], ["Si", 1.0, 0.8334, 0.0581], ["Si", 0.9996, 0.3334, 0.0574], ["C", 0.1667, 0.5, 0.0726], ["C", 0.3333, 0.8333, 0.0726], ["C", 0.1667, 1.0, 0.0726], ["C", 0.3333, 0.3333, 0.0726], ["C", 0.5, 0.6667, 0.0726], ["C", 0.5, 0.1667, 0.0726], ["C", 0.6667, 0.5, 0.0726], ["C", 0.8333, 0.8333, 0.0726], ["C", 0.6667, 1.0, 0.0726], ["C", 0.8333, 0.3333, 0.0726], ["C", 0.0, 0.6667, 0.0726], ["C", 0.0, 0.1667, 0.0726], ["Si", 0.1667, 0.5, 0.1164], ["Si", 0.3333, 0.8333, 0.1164], ["Si", 0.1667, 1.0, 0.1164], ["Si", 0.3333, 0.3333, 0.1164], ["Si", 0.5, 0.6667, 0.1164], ["Si", 0.5, 0.1667, 0.1164], ["Si", 0.6667, 0.5, 0.1164], ["Si", 0.8333, 0.8333, 0.1164], ["Si", 0.6667, 1.0, 0.1164], ["Si", 0.8333, 0.3333, 0.1164], ["Si", 0.0, 0.6667, 0.1164], ["Si", 0.0, 0.1667, 0.1164], ["C", 0.1667, 0.6667, 0.1309], ["C", 0.3333, 0.0, 0.1309], ["C", 0.1667, 0.1667, 0.1309], ["C", 0.3333, 0.5, 0.1309], ["C", 0.5, 0.8333, 0.1309], ["C", 0.5, 0.3333, 0.1309], ["C", 0.6667, 0.6667, 0.1309], ["C", 0.8333, 0.0, 0.1309], ["C", 0.6667, 0.1667, 0.1309], ["C", 0.8333, 0.5, 0.1309], ["C", 0.0, 0.8333, 0.1309], ["C", 0.0, 0.3333, 0.1309], ["Si", 0.1667, 0.6667, 0.1745], ["Si", 0.3333, 0.0, 0.1745], ["Si", 0.1667, 0.1667, 0.1745], ["Si", 0.3333, 0.5, 0.1745], ["Si", 0.5, 0.8333, 0.1745], ["Si", 0.5, 0.3333, 0.1745], ["Si", 0.6667, 0.6667, 0.1745], ["Si", 0.8333, 0.0, 0.1745], ["Si", 0.6667, 0.1667, 0.1745], ["Si", 0.8333, 0.5, 0.1745], ["Si", 0.0, 0.8333, 0.1745], ["Si", 0.0, 0.3333, 0.1745], ["C", 1.0, 0.5, 0.189], ["C", 0.1667, 0.8333, 0.189], ["C", 0.0, 0.0, 0.189], ["C", 0.1667, 0.3333, 0.189], ["C", 0.3333, 0.6667, 0.189], ["C", 0.3333, 0.1667, 0.189], ["C", 0.5, 0.5, 0.189], ["C", 0.6667, 0.8333, 0.189], ["C", 0.5, 1.0, 0.189], ["C", 0.6667, 0.3333, 0.189], ["C", 0.8333, 0.6667, 0.189], ["C", 0.8333, 0.1667, 0.189], ["Si", 1.0, 0.5, 0.2327], ["Si", 0.1667, 0.8333, 0.2327], ["Si", 0.0, 0.0, 0.2327], ["Si", 0.1667, 0.3333, 0.2327], ["Si", 0.3333, 0.6667, 0.2327], ["Si", 0.3333, 0.1667, 0.2327], ["Si", 0.5, 0.5, 0.2327], ["Si", 0.6667, 0.8333, 0.2327], ["Si", 0.5, 1.0, 0.2327], ["Si", 0.6667, 0.3333, 0.2327], ["Si", 0.8333, 0.6667, 0.2327], ["Si", 0.8333, 0.1667, 0.2327], ["C", 0.1667, 0.6667, 0.2473], ["C", 0.3333, 0.0, 0.2473], ["C", 0.1667, 0.1667, 0.2473], ["C", 0.3333, 0.5, 0.2473], ["C", 0.5, 0.8333, 0.2473], ["C", 0.5, 0.3333, 0.2473], ["C", 0.6667, 0.6667, 0.2473], ["C", 0.8333, 0.0, 0.2473], ["C", 0.6667, 0.1667, 0.2473], ["C", 0.8333, 0.5, 0.2473], ["C", 0.0, 0.8333, 0.2473], ["C", 0.0, 0.3333, 0.2473], ["H", 0.1667, 0.6667, 0.272], ["H", 0.3333, 0.0, 0.272], ["H", 0.1667, 0.1667, 0.272], ["H", 0.3333, 0.5, 0.272], ["H", 0.5, 0.8333, 0.272], ["H", 0.5, 0.3333, 0.272], ["H", 0.6667, 0.6667, 0.272], ["H", 0.8333, 0.0, 0.272], ["H", 0.6667, 0.1667, 0.272], ["H", 0.8333, 0.5, 0.272], ["H", 0.0, 0.8333, 0.272], ["H", 0.0, 0.3333, 0.272], ["O", 0.4653, 0.4113, 0.7935], ["O", 0.4295, 0.0404, 0.8476], ["O", 0.5722, 0.8845, 0.846], ["O", 0.1538, 0.5217, 0.725], ["O", 0.358, 0.8556, 0.9031], ["O", 0.3284, 0.8127, 0.7833], ["Sc", 0.6564, 0.1834, 0.7017], ["Sc", 0.8148, 0.9796, 0.9331], ["O", 0.9188, 0.606, 0.7248], ["O", 0.5022, 0.164, 0.9142], ["O", 0.7807, 0.7835, 0.7177], ["O", 0.9897, 0.0051, 0.9616], ["Ga", 0.6806, 0.182, 0.9344], ["O", 0.5729, 0.7453, 0.7935], ["O", 0.0049, 0.5187, 0.9607], ["O", 0.6859, 0.0564, 0.796], ["O", 0.1678, 0.1718, 0.7906], ["Sc", 0.232, 0.4923, 0.9303], ["O", 0.6898, 0.0388, 0.907], ["Sc", 0.9246, 0.2462, 0.8804], ["Sc", 0.5879, 0.2065, 0.8727], ["O", 0.4085, 0.1212, 0.7863], ["O", 0.5149, 0.5164, 0.6735], ["Ga", 0.3379, 0.9658, 0.9349], ["Sc", 0.651, 0.4754, 0.8191], ["Sc", 0.454, 0.2992, 0.753], ["O", 0.4954, 0.0082, 0.9616], ["Sc", 0.2429, 0.9087, 0.8721], ["O", 0.6614, 0.8553, 0.6709], ["O", 0.1664, 0.829, 0.9618], ["Ga", 0.8239, 0.5318, 0.7612], ["O", 0.4253, 0.6155, 0.9054], ["O", 0.1182, 0.7245, 0.8492], ["O", 0.4777, 0.669, 0.7301], ["O", 0.1619, 0.3217, 0.961], ["O", 0.309, 0.1446, 0.6714], ["O", 0.4626, 0.1335, 0.7241], ["O", 0.3421, 0.6695, 0.6723], ["O", 0.9689, 0.1364, 0.7217], ["Sc", 0.1576, 0.1572, 0.7023], ["Sc", 0.5001, 0.3368, 0.9356], ["Ga", 0.8216, 0.9587, 0.699], ["O", 0.5047, 0.5019, 0.9633], ["O", 0.5651, 0.5921, 0.8449], ["Sc", 0.4179, 0.4399, 0.8749], ["O", 0.6717, 0.9961, 0.7222], ["Ga", 0.4427, 0.5654, 0.8099], ["O", 0.9484, 0.6734, 0.9034], ["O", 0.0028, 0.5736, 0.7874], ["O", 0.8323, 0.6705, 0.9629], ["O", 0.7132, 0.8003, 0.9051], ["Sc", 0.0953, 0.6667, 0.7004], ["Sc", 0.1622, 0.1377, 0.9316], ["O", 0.8729, 0.6751, 0.6676], ["Sc", 0.8161, 0.1206, 0.7581], ["Sc", 0.7434, 0.9176, 0.8182], ["O", 0.946, 0.1338, 0.8397], ["Ga", 0.0468, 0.0071, 0.768], ["O", 0.0979, 0.8789, 0.7848], ["O", 0.9861, 0.0069, 0.6713], ["O", 0.8198, 0.2876, 0.7306], ["O", 0.8113, 0.1505, 0.9608], ["O", 0.0829, 0.4402, 0.8967], ["Sc", 0.1975, 0.6055, 0.7704], ["O", 0.1661, 0.3352, 0.6733], ["Ga", 0.8942, 0.3807, 0.8039], ["O", 0.3309, 0.1644, 0.9628], ["Sc", 0.2855, 0.9518, 0.7592], ["O", 0.6726, 0.3477, 0.673], ["Sc", 0.4896, 0.8289, 0.7042], ["O", 0.3191, 0.322, 0.913], ["O", 0.6372, 0.4895, 0.7405], ["O", 0.7889, 0.6529, 0.7888], ["Sc", 0.725, 0.5802, 0.6985], ["O", 0.2977, 0.8383, 0.7199], ["Ga", 0.584, 0.6498, 0.9329], ["O", 0.1695, 0.0257, 0.8486], ["O", 0.781, 0.3063, 0.8978], ["O", 0.9806, 0.2914, 0.7843], ["O", 0.2591, 0.3301, 0.8438], ["O", 0.6584, 0.8149, 0.962], ["Sc", 0.3463, 0.504, 0.7033], ["O", 0.7262, 0.3706, 0.7896], ["Sc", 0.4854, 0.9569, 0.8116], ["Sc", 0.985, 0.5451, 0.8735], ["O", 0.6612, 0.3203, 0.9618], ["O", 0.1758, 0.8449, 0.6699], ["O", 0.9883, 0.0934, 0.9008], ["O", 0.8247, 0.5639, 0.8479], ["O", 0.0083, 0.4947, 0.6708], ["Sc", 0.5306, 0.8385, 0.8899], ["O", 0.8713, 0.8427, 0.8461], ["O", 0.2518, 0.5035, 0.801], ["O", 0.5133, 0.3209, 0.852], ["O", 0.9205, 0.3684, 0.8446], ["O", 0.3211, 0.648, 0.962], ["Sc", 0.9891, 0.3351, 0.7031], ["O", 0.493, 0.0034, 0.6715], ["O", 0.8523, 0.9483, 0.7741], ["O", 0.2031, 0.9922, 0.9116], ["O", 0.828, 0.1807, 0.6717], ["Ga", 0.009, 0.0263, 0.8612], ["Sc", 0.6728, 0.7147, 0.7571], ["Sc", 0.3282, 0.1859, 0.8225], ["O", 0.159, 0.0165, 0.7323], ["Ga", 0.3308, 0.001, 0.6934], ["O", 0.316, 0.3286, 0.7262], ["Sc", 0.7729, 0.6729, 0.8795], ["Ga", 0.1168, 0.2902, 0.8126], ["O", 0.6103, 0.5104, 0.9065], ["Sc", 0.9816, 0.7402, 0.8173], ["Ga", 0.9873, 0.6711, 0.944]]}, "structure_after_r2scan": {"lattice_angstrom": [[9.228, 5.328, 0.0], [-9.228, 5.328, 0.0], [0.0, 0.0, 43.279]], "sites_fractional": [["Si", 0.9986, 0.4977, 0.6326], ["Si", 0.1656, 0.8344, 0.6321], ["Si", 0.9952, 0.9987, 0.6333], ["Si", 0.1651, 0.3323, 0.6336], ["Si", 0.3335, 0.667, 0.6335], ["Si", 0.3296, 0.1637, 0.6332], ["Si", 0.5032, 0.5031, 0.6347], ["Si", 0.6655, 0.8361, 0.6328], ["Si", 0.4986, 0.9999, 0.6325], ["Si", 0.6672, 0.336, 0.6346], ["Si", 0.8394, 0.6687, 0.6314], ["Si", 0.8308, 0.1682, 0.6336], ["C", 0.1659, 0.6665, 0.619], ["C", 0.3333, 0.0004, 0.6183], ["C", 0.1646, 0.1661, 0.6193], ["C", 0.3336, 0.4995, 0.6198], ["C", 0.4981, 0.8335, 0.6185], ["C", 0.4984, 0.3334, 0.6203], ["C", 0.6684, 0.6689, 0.6192], ["C", 0.8316, 0.0018, 0.6187], ["C", 0.6648, 0.1677, 0.6193], ["C", 0.8328, 0.498, 0.618], ["C", 0.002, 0.8373, 0.6177], ["C", 0.9995, 0.3319, 0.6187], ["Si", 0.1665, 0.6665, 0.5752], ["Si", 0.3334, 0.0001, 0.5748], ["Si", 0.1661, 0.1665, 0.5753], ["Si", 0.3334, 0.4997, 0.5756], ["Si", 0.4995, 0.8333, 0.575], ["Si", 0.4998, 0.3334, 0.5758], ["Si", 0.6667, 0.6669, 0.5754], ["Si", 0.8331, 0.0004, 0.5751], ["Si", 0.6663, 0.167, 0.5753], ["Si", 0.8329, 0.4989, 0.5749], ["Si", 0.0005, 0.8344, 0.5746], ["Si", 0.9998, 0.3327, 0.5751], ["C", 0.1667, 0.5, 0.5606], ["C", 0.3333, 0.8333, 0.5606], ["C", 0.1667, 1.0, 0.5606], ["C", 0.3333, 0.3333, 0.5606], ["C", 0.5, 0.6667, 0.5606], ["C", 0.5, 0.1667, 0.5606], ["C", 0.6667, 0.5, 0.5606], ["C", 0.8333, 0.8333, 0.5606], ["C", 0.6667, 1.0, 0.5606], ["C", 0.8333, 0.3333, 0.5606], ["C", 0.0, 0.6667, 0.5606], ["C", 0.0, 0.1667, 0.5606], ["Si", 0.1667, 0.5, 0.5168], ["Si", 0.3333, 0.8333, 0.5168], ["Si", 0.1667, 1.0, 0.5168], ["Si", 0.3333, 0.3333, 0.5168], ["Si", 0.5, 0.6667, 0.5168], ["Si", 0.5, 0.1667, 0.5168], ["Si", 0.6667, 0.5, 0.5168], ["Si", 0.8333, 0.8333, 0.5168], ["Si", 0.6667, 1.0, 0.5168], ["Si", 0.8333, 0.3333, 0.5168], ["Si", 0.0, 0.6667, 0.5168], ["Si", 0.0, 0.1667, 0.5168], ["C", 0.1667, 0.6667, 0.5023], ["C", 0.3333, 0.0, 0.5023], ["C", 0.1667, 0.1667, 0.5023], ["C", 0.3333, 0.5, 0.5023], ["C", 0.5, 0.8333, 0.5023], ["C", 0.5, 0.3333, 0.5023], ["C", 0.6667, 0.6667, 0.5023], ["C", 0.8333, 0.0, 0.5023], ["C", 0.6667, 0.1667, 0.5023], ["C", 0.8333, 0.5, 0.5023], ["C", 0.0, 0.8333, 0.5023], ["C", 0.0, 0.3333, 0.5023], ["Si", 0.1667, 0.6667, 0.4587], ["Si", 0.3333, 0.0, 0.4587], ["Si", 0.1667, 0.1667, 0.4587], ["Si", 0.3333, 0.5, 0.4587], ["Si", 0.5, 0.8333, 0.4587], ["Si", 0.5, 0.3333, 0.4587], ["Si", 0.6667, 0.6667, 0.4587], ["Si", 0.8333, 0.0, 0.4587], ["Si", 0.6667, 0.1667, 0.4587], ["Si", 0.8333, 0.5, 0.4587], ["Si", 0.0, 0.8333, 0.4587], ["Si", 0.0, 0.3333, 0.4587], ["C", 1.0, 0.5, 0.4443], ["C", 0.1667, 0.8333, 0.4443], ["C", 0.0, 0.0, 0.4443], ["C", 0.1667, 0.3333, 0.4443], ["C", 0.3333, 0.6667, 0.4443], ["C", 0.3333, 0.1667, 0.4443], ["C", 0.5, 0.5, 0.4443], ["C", 0.6667, 0.8333, 0.4443], ["C", 0.5, 1.0, 0.4443], ["C", 0.6667, 0.3333, 0.4443], ["C", 0.8333, 0.6667, 0.4443], ["C", 0.8333, 0.1667, 0.4443], ["Si", 1.0, 0.5, 0.4005], ["Si", 0.1667, 0.8333, 0.4005], ["Si", 0.0, 0.0, 0.4005], ["Si", 0.1667, 0.3333, 0.4005], ["Si", 0.3333, 0.6667, 0.4005], ["Si", 0.3333, 0.1667, 0.4005], ["Si", 0.5, 0.5, 0.4005], ["Si", 0.6667, 0.8333, 0.4005], ["Si", 0.5, 1.0, 0.4005], ["Si", 0.6667, 0.3333, 0.4005], ["Si", 0.8333, 0.6667, 0.4005], ["Si", 0.8333, 0.1667, 0.4005], ["C", 0.1667, 0.6667, 0.3859], ["C", 0.3333, 0.0, 0.3859], ["C", 0.1667, 0.1667, 0.3859], ["C", 0.3333, 0.5, 0.3859], ["C", 0.5, 0.8333, 0.3859], ["C", 0.5, 0.3333, 0.3859], ["C", 0.6667, 0.6667, 0.3859], ["C", 0.8333, 0.0, 0.3859], ["C", 0.6667, 0.1667, 0.3859], ["C", 0.8333, 0.5, 0.3859], ["C", 0.0, 0.8333, 0.3859], ["C", 0.0, 0.3333, 0.3859], ["H", 0.1667, 0.6667, 0.3612], ["H", 0.3333, 0.0, 0.3612], ["H", 0.1667, 0.1667, 0.3612], ["H", 0.3333, 0.5, 0.3612], ["H", 0.5, 0.8333, 0.3612], ["H", 0.5, 0.3333, 0.3612], ["H", 0.6667, 0.6667, 0.3612], ["H", 0.8333, 0.0, 0.3612], ["H", 0.6667, 0.1667, 0.3612], ["H", 0.8333, 0.5, 0.3612], ["H", 0.0, 0.8333, 0.3612], ["H", 0.0, 0.3333, 0.3612], ["Si", 0.0003, 0.5019, 0.9991], ["Si", 0.1668, 0.8312, 0.0011], ["Si", 0.0004, 0.0006, 0.9996], ["Si", 0.1675, 0.3314, 0.9987], ["Si", 0.3319, 0.6639, 0.9991], ["Si", 0.3345, 0.1672, 0.001], ["Si", 0.5009, 0.5007, 0.0011], ["Si", 0.6658, 0.831, 0.0001], ["Si", 0.4991, 0.9995, 1.0], ["Si", 0.6696, 0.3312, 0.0003], ["Si", 0.8305, 0.6657, 0.0006], ["Si", 0.8319, 0.1645, 0.9997], ["C", 0.167, 0.6657, 0.0148], ["C", 0.3328, 0.9991, 0.0146], ["C", 0.1668, 0.1659, 0.0145], ["C", 0.3329, 0.498, 0.0143], ["C", 0.4994, 0.8325, 0.0137], ["C", 0.5024, 0.3336, 0.0144], ["C", 0.6661, 0.6663, 0.0152], ["C", 0.8331, 0.9989, 0.0142], ["C", 0.6666, 0.1646, 0.0147], ["C", 0.8332, 0.4999, 0.0145], ["C", 0.9995, 0.8327, 0.014], ["C", 0.0001, 0.3331, 0.0128], ["Si", 0.1667, 0.6662, 0.0581], ["Si", 0.3331, 0.9995, 0.0583], ["Si", 0.1665, 0.1666, 0.058], ["Si", 0.3329, 0.4994, 0.0579], ["Si", 0.4998, 0.8331, 0.0577], ["Si", 0.5005, 0.3335, 0.0582], ["Si", 0.6666, 0.6666, 0.0585], ["Si", 0.8332, 0.9998, 0.0579], ["Si", 0.6667, 0.1661, 0.0582], ["Si", 0.8333, 0.4999, 0.058], ["Si", 0.9998, 0.8332, 0.058], ["Si", 0.0002, 0.3335, 0.0574], ["C", 0.1667, 0.5, 0.0726], ["C", 0.3333, 0.8333, 0.0726], ["C", 0.1667, 1.0, 0.0726], ["C", 0.3333, 0.3333, 0.0726], ["C", 0.5, 0.6667, 0.0726], ["C", 0.5, 0.1667, 0.0726], ["C", 0.6667, 0.5, 0.0726], ["C", 0.8333, 0.8333, 0.0726], ["C", 0.6667, 1.0, 0.0726], ["C", 0.8333, 0.3333, 0.0726], ["C", 0.0, 0.6667, 0.0726], ["C", 0.0, 0.1667, 0.0726], ["Si", 0.1667, 0.5, 0.1164], ["Si", 0.3333, 0.8333, 0.1164], ["Si", 0.1667, 1.0, 0.1164], ["Si", 0.3333, 0.3333, 0.1164], ["Si", 0.5, 0.6667, 0.1164], ["Si", 0.5, 0.1667, 0.1164], ["Si", 0.6667, 0.5, 0.1164], ["Si", 0.8333, 0.8333, 0.1164], ["Si", 0.6667, 1.0, 0.1164], ["Si", 0.8333, 0.3333, 0.1164], ["Si", 0.0, 0.6667, 0.1164], ["Si", 0.0, 0.1667, 0.1164], ["C", 0.1667, 0.6667, 0.1309], ["C", 0.3333, 0.0, 0.1309], ["C", 0.1667, 0.1667, 0.1309], ["C", 0.3333, 0.5, 0.1309], ["C", 0.5, 0.8333, 0.1309], ["C", 0.5, 0.3333, 0.1309], ["C", 0.6667, 0.6667, 0.1309], ["C", 0.8333, 0.0, 0.1309], ["C", 0.6667, 0.1667, 0.1309], ["C", 0.8333, 0.5, 0.1309], ["C", 0.0, 0.8333, 0.1309], ["C", 0.0, 0.3333, 0.1309], ["Si", 0.1667, 0.6667, 0.1745], ["Si", 0.3333, 0.0, 0.1745], ["Si", 0.1667, 0.1667, 0.1745], ["Si", 0.3333, 0.5, 0.1745], ["Si", 0.5, 0.8333, 0.1745], ["Si", 0.5, 0.3333, 0.1745], ["Si", 0.6667, 0.6667, 0.1745], ["Si", 0.8333, 0.0, 0.1745], ["Si", 0.6667, 0.1667, 0.1745], ["Si", 0.8333, 0.5, 0.1745], ["Si", 0.0, 0.8333, 0.1745], ["Si", 0.0, 0.3333, 0.1745], ["C", 1.0, 0.5, 0.189], ["C", 0.1667, 0.8333, 0.189], ["C", 0.0, 0.0, 0.189], ["C", 0.1667, 0.3333, 0.189], ["C", 0.3333, 0.6667, 0.189], ["C", 0.3333, 0.1667, 0.189], ["C", 0.5, 0.5, 0.189], ["C", 0.6667, 0.8333, 0.189], ["C", 0.5, 1.0, 0.189], ["C", 0.6667, 0.3333, 0.189], ["C", 0.8333, 0.6667, 0.189], ["C", 0.8333, 0.1667, 0.189], ["Si", 1.0, 0.5, 0.2327], ["Si", 0.1667, 0.8333, 0.2327], ["Si", 0.0, 0.0, 0.2327], ["Si", 0.1667, 0.3333, 0.2327], ["Si", 0.3333, 0.6667, 0.2327], ["Si", 0.3333, 0.1667, 0.2327], ["Si", 0.5, 0.5, 0.2327], ["Si", 0.6667, 0.8333, 0.2327], ["Si", 0.5, 1.0, 0.2327], ["Si", 0.6667, 0.3333, 0.2327], ["Si", 0.8333, 0.6667, 0.2327], ["Si", 0.8333, 0.1667, 0.2327], ["C", 0.1667, 0.6667, 0.2473], ["C", 0.3333, 0.0, 0.2473], ["C", 0.1667, 0.1667, 0.2473], ["C", 0.3333, 0.5, 0.2473], ["C", 0.5, 0.8333, 0.2473], ["C", 0.5, 0.3333, 0.2473], ["C", 0.6667, 0.6667, 0.2473], ["C", 0.8333, 0.0, 0.2473], ["C", 0.6667, 0.1667, 0.2473], ["C", 0.8333, 0.5, 0.2473], ["C", 0.0, 0.8333, 0.2473], ["C", 0.0, 0.3333, 0.2473], ["H", 0.1667, 0.6667, 0.272], ["H", 0.3333, 0.0, 0.272], ["H", 0.1667, 0.1667, 0.272], ["H", 0.3333, 0.5, 0.272], ["H", 0.5, 0.8333, 0.272], ["H", 0.5, 0.3333, 0.272], ["H", 0.6667, 0.6667, 0.272], ["H", 0.8333, 0.0, 0.272], ["H", 0.6667, 0.1667, 0.272], ["H", 0.8333, 0.5, 0.272], ["H", 0.0, 0.8333, 0.272], ["H", 0.0, 0.3333, 0.272], ["O", 0.5119, 0.4011, 0.7937], ["O", 0.465, 0.0624, 0.8484], ["O", 0.5604, 0.8578, 0.8469], ["O", 0.1519, 0.5095, 0.7219], ["O", 0.3565, 0.848, 0.9039], ["O", 0.3665, 0.8218, 0.7818], ["Sc", 0.6562, 0.1786, 0.7018], ["Sc", 0.8302, 0.9885, 0.9328], ["O", 0.9188, 0.5976, 0.7238], ["O", 0.5281, 0.1775, 0.9127], ["O", 0.7664, 0.769, 0.7163], ["O", 0.0016, 0.0112, 0.9617], ["Ga", 0.69, 0.1779, 0.9352], ["O", 0.5948, 0.7112, 0.7911], ["O", 0.9983, 0.5163, 0.9616], ["O", 0.7026, 0.0253, 0.7986], ["O", 0.221, 0.1859, 0.7885], ["Sc", 0.2815, 0.5018, 0.931], ["O", 0.6775, 0.0186, 0.9105], ["Sc", 0.9899, 0.2899, 0.8808], ["Sc", 0.6318, 0.2202, 0.874], ["O", 0.4418, 0.1153, 0.7873], ["O", 0.5139, 0.5137, 0.6729], ["Ga", 0.3333, 0.9488, 0.9368], ["Sc", 0.7059, 0.487, 0.8185], ["Sc", 0.4439, 0.2843, 0.7526], ["O", 0.4957, 0.0093, 0.9619], ["Sc", 0.2766, 0.9386, 0.8724], ["O", 0.6602, 0.8535, 0.6704], ["O", 0.1646, 0.8264, 0.9624], ["Ga", 0.8179, 0.4624, 0.7537], ["O", 0.4703, 0.6258, 0.9062], ["O", 0.1736, 0.7575, 0.847], ["O", 0.4408, 0.6596, 0.7308], ["O", 0.1756, 0.3256, 0.9608], ["O", 0.3087, 0.1398, 0.6713], ["O", 0.4631, 0.1216, 0.7243], ["O", 0.3424, 0.6681, 0.6715], ["O", 0.9688, 0.131, 0.7212], ["Sc", 0.1583, 0.1524, 0.7016], ["Sc", 0.5139, 0.3363, 0.936], ["Ga", 0.8193, 0.952, 0.6987], ["O", 0.5114, 0.5054, 0.9626], ["O", 0.6286, 0.618, 0.8448], ["Sc", 0.473, 0.4645, 0.8763], ["O", 0.6769, 0.9956, 0.7225], ["Ga", 0.4627, 0.5358, 0.8099], ["O", 0.9783, 0.6854, 0.9032], ["O", 0.0687, 0.5755, 0.7843], ["O", 0.828, 0.6681, 0.9621], ["O", 0.759, 0.8077, 0.9074], ["Sc", 0.0971, 0.6587, 0.7005], ["Sc", 0.1772, 0.1484, 0.9324], ["O", 0.8634, 0.6701, 0.6678], ["Sc", 0.8275, 0.108, 0.7608], ["Sc", 0.7219, 0.863, 0.8227], ["O", 0.0359, 0.2004, 0.8422], ["Ga", 0.0806, 0.0162, 0.7697], ["O", 0.1345, 0.891, 0.7854], ["O", 0.9847, 0.0016, 0.6713], ["O", 0.8215, 0.2934, 0.7322], ["O", 0.818, 0.1507, 0.9616], ["O", 0.1379, 0.4792, 0.8977], ["Sc", 0.2689, 0.6221, 0.7625], ["O", 0.163, 0.3285, 0.6726], ["Ga", 0.9565, 0.396, 0.8036], ["O", 0.3415, 0.173, 0.963], ["Sc", 0.3146, 0.9526, 0.7589], ["O", 0.6713, 0.3423, 0.6727], ["Sc", 0.4926, 0.8257, 0.7032], ["O", 0.3408, 0.3327, 0.9113], ["O", 0.6406, 0.4425, 0.7378], ["O", 0.8335, 0.6389, 0.7853], ["Sc", 0.7158, 0.5621, 0.6976], ["O", 0.2997, 0.8285, 0.7198], ["Ga", 0.6454, 0.6599, 0.936], ["O", 0.2139, 0.0668, 0.8508], ["O", 0.8157, 0.2934, 0.8993], ["O", 0.9999, 0.2708, 0.784], ["O", 0.3384, 0.3823, 0.8392], ["O", 0.6727, 0.8218, 0.9622], ["Sc", 0.3406, 0.4983, 0.7008], ["O", 0.7764, 0.3669, 0.7923], ["Sc", 0.5039, 0.9622, 0.8125], ["Sc", 0.0482, 0.5873, 0.873], ["O", 0.6699, 0.3203, 0.9622], ["O", 0.1735, 0.8393, 0.6702], ["O", 0.0085, 0.1124, 0.9012], ["O", 0.8838, 0.5973, 0.8457], ["O", 0.0051, 0.4893, 0.6704], ["Sc", 0.5303, 0.8314, 0.8926], ["O", 0.891, 0.8777, 0.8491], ["O", 0.2849, 0.4937, 0.7931], ["O", 0.5691, 0.343, 0.8525], ["O", 0.9752, 0.4075, 0.8453], ["O", 0.3269, 0.6538, 0.962], ["Sc", 0.9893, 0.3284, 0.702], ["O", 0.4923, 0.0007, 0.6716], ["O", 0.8832, 0.9424, 0.7738], ["O", 0.2235, 0.0044, 0.9128], ["O", 0.8253, 0.177, 0.6717], ["Ga", 0.0428, 0.052, 0.8613], ["Sc", 0.742, 0.728, 0.7605], ["Sc", 0.3861, 0.2025, 0.8237], ["O", 0.1789, 0.0219, 0.7321], ["Ga", 0.3267, 0.9941, 0.6934], ["O", 0.3178, 0.3268, 0.7247], ["Sc", 0.8108, 0.692, 0.8773], ["Ga", 0.1638, 0.3022, 0.8094], ["O", 0.6468, 0.515, 0.9076], ["Sc", 0.0356, 0.7151, 0.8093], ["Ga", 0.9891, 0.6675, 0.9442]]}, "definitions": "The barrier for holes is the channel's valence edge less the insulator's, and that for electrons is the insulator's conduction edge less the channel's. By our own rule, the glass's valence edge passes over one filled level for every 20 anions, which in oxides usually puts it 0.2 to 0.7 eV under the highest, and with nitrogen can put it further. Its conduction edge passes over up to as many empty levels that are spread over fewer than ten atoms.", "run_times": ["r²SCAN and HSE06 on the channel's crystal (8 atoms): 8 s on 16 vCPUs (Intel Xeon).", "melt, quench and vibrations of the glass with PET-MAD, 6 runs (110 atoms): 2,546 to 2,725 s each on 4 vCPUs (Intel Xeon).", "r²SCAN relaxation of the glass in the DFT code, 6 runs (110 atoms): 106 to 721 s each on 16 vCPUs (AMD EPYC, Intel Xeon).", "levels of the glass in the DFT code, once with HSE06 and twice with dielectric-dependent PBE0, 6 runs (110 atoms): 258 to 551 s each on 16 vCPUs (AMD EPYC, Intel Xeon).", "melt and quench of the insulator on the channel with PET-MAD, 10 runs (280 atoms): 1,276 to 1,896 s each on 16 vCPUs (AMD EPYC).", "r²SCAN relaxation of the stack in the DFT code, 10 runs (376 atoms): 144 to 460 s each on 16 vCPUs (Intel Xeon)."]}